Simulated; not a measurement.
{"formula": "GdFe3(BO3)4", "space_group": "R32", "property": "relaxed structure and ground state", "method": {"name": "r²SCAN+D4", "program": "dft", "in_general": "The crystal is relaxed with density functional theory in a plane-wave PAW code, using r²SCAN+D4, with spin. That is r²SCAN, a meta-GGA functional, with the D4 correction for dispersion forces. DFT starts from a learned potential's guess (PET-MAD or PET-OMat) where that lies near the starting structure, and from the starting structure too where the guess goes far. A few collinear magnetic orders are tried wherever a moment survives, and the relaxation keeps the starting symmetry unless such an order lowers it. All this is at 0 K, for perfectly ordered crystals, without zero-point energy, spin–orbit coupling or a Hubbard U. D4 adds an attraction between pairs of atoms, whose strength goes by their elements, their numbers of neighbours and their estimated charges, and a term for triples. For many elements the pairs' strength can change abruptly with the number of neighbours, which put steps of up to 40 meV per atom in the energies of their measured crystals as we scaled the cells. Such steps turned up with Be, Na, Mg, K, Ca, Cr, Mn, Fe, Co, Ni, Rb, Sr, Tc, Ru, Pd, In, Sn, Cs, Ba, Eu, Re, Os, Tl and Pb, though seldom with some of them. Smaller ones, of up to about 7 meV per atom, also turned up with some of the other elements, most often Mo and W."}, "notes": ["The dispersion term of r²SCAN+D4 can change abruptly with an atom's number of neighbours. As we scaled measured crystals' cells, this put steps of up to 39 meV per atom in the energies of some with Fe. We didn't check this crystal or its elements' references for such a step. One could make its cell and energy wrong."], "values": {"volume_Å3_per_atom": 9.96, "density_g_per_cm3": 4.67, "formation_energy_eV_per_atom": -2.44, "band_gap_eV": 1.93, "least_direct_gap_eV": 1.96, "magnetic_order": "antiferromagnetic", "net_spin_moment_μB_per_formula_unit": 0.0, "largest_atomic_spin_moment_μB": 6.9}, "structure": {"cell": {"a": 9.556, "c": 7.556}, "sites": [["Gd", "3a", 0, 0, 0], ["Fe", "9d", 0.549, 0, 0], ["B", "3b", 0, 0, 0.5], ["B", "9e", 0.4487, 0, 0.5], ["O", "9e", 0.5923, 0, 0.5], ["O", "9e", 0.856, 0, 0.5], ["O", "18f", 0.0242, 0.2116, 0.1828]], "relaxed_in": "r²SCAN+D4", "starting_structure": "a measured one from the Crystallography Open Database", "before_relaxation": {"space_group": "R32", "cell": {"a": 9.52, "c": 7.544}, "sites": [["Gd", "3a", 0, 0, 0], ["Fe", "9d", 0.5499, 0, 0], ["B", "3b", 0, 0, 0.5], ["B", "9e", 0.4474, 0, 0.5], ["O", "9e", 0.5913, 0, 0.5], ["O", "9e", 0.8558, 0, 0.5], ["O", "18f", 0.0254, 0.2125, 0.1824]]}}, "measured": ["Measured at 297 K: a = 9.520 Å and c = 7.544 Å (Klimin et al., Acta Crystallographica B, 2005; COD 2100206). The relaxed volume is 0.9% larger. In the measured cell, the relaxed fractional coordinates put every atom within 0.02 Å of its measured place."], "notes_on_the_results": {"notes": ["Relaxed GdFe₃(BO₃)₄: space group R32, 20 atoms in the primitive cell, 9.96 Å³ per atom, 4.67 g/cm³", "Neighbours: Gd has 6 O at 2.36 Å [distorted GdO₆ trigonal prism; 6 more O at 3.16 Å]. Fe has 6 O (2 at 1.97, 2 at 2.02 and 2 at 2.04 Å) [FeO₆ octahedron, angles 77 to 101°]. B1 and B2 have 3 O at 1.37 to 1.38 Å. O1 and O2 have 1 B at 1.37 to 1.38 Å and 2 Fe at 2.02 to 2.04 Å. O3 has 1 B at 1.37 Å, 1 Fe at 1.97 Å (B–O–Fe 132°) and 1 Gd at 2.36 Å. The shortest Fe–Fe distance is 3.18 Å and Gd–Fe 3.76 Å.", "Formation energy: −2.440 eV per atom, from ferromagnetic hcp Gd (space group P6_3/mmc), ferromagnetic bcc Fe (space group Im-3m), α-rhombohedral B (space group R-3m) and O₂ molecules.", "Magnetism: antiferromagnetic, with no net moment. Fe spins are opposed in all of the Fe–Fe pairs at 3.18 Å and in all at 4.37 Å. Gd spins are opposed in all of the Gd–Gd pairs at 6.06 Å and in none at 7.47 Å. The moments within atomic spheres, whose radii are about 0.4 of each atom's shortest bond and so grow with it, are Gd ±6.90, Fe ±3.95, O3 ±0.07 μB.", "This is the lowest state found from ten collinear starts. On the structure relaxed from parallel spins, rougher runs with fewer k-points give the states these energies in meV per Gd or Fe atom, by the share of pairs that are opposed: this order (all of Fe–Fe at 3.17 Å, all at 4.38 Å and none of Fe–Gd at 3.77 Å), −26; all of Fe–Fe at 3.17 Å, all at 4.38 Å and all of Fe–Gd at 3.77 Å, −25; all of Fe–Fe at 3.17 Å, 1/3 at 4.38 Å and 2/3 of Fe–Gd at 3.77 Å, −23; parallel, 0; Fe opposed to Gd (none of Fe–Fe at 3.17 Å, none at 4.38 Å and all of Fe–Gd at 3.77 Å), +1.0. With each relaxed and with the full k-points, this state lies 27 meV per Gd or Fe atom below parallel spins. The list leaves out further states, from −22 up.", "Band gap (r²SCAN+D4): 1.93 eV, indirect. The least direct gap is 1.96 eV. That is in the zone of the magnetic cell, which is twice as large as the crystal's primitive cell and folds its bands."]}, "run_times": {"this_calculation": ["r²SCAN+D4 single point, 10 runs (spin-polarised): from 14 s (20 atoms, 28 k-points, light settings) to 35 s (20 atoms, 54 k-points) on 4 vCPUs, summing to 3.8 min.", "r²SCAN+D4 single point, 4 runs (spin-polarised): from 8 s (40 atoms, 16 k-points, light settings) to 27 s (40 atoms, 108 k-points) on 16 vCPUs (AMD EPYC), summing to 54 s.", "r²SCAN+D4 relaxation, 2 runs (spin-polarised): 11 s (20 atoms, 54 k-points, 6 steps) and 19 s (40 atoms, 3×3×3 k-mesh, 5 steps) on 16 vCPUs (AMD EPYC).", "r²SCAN+D4 single point with band energies, 2 runs (40 atoms, 108 k-points, spin-polarised): 61 s (bands at 27 k-points) and 67 s (bands at 43 k-points) on 16 vCPUs.", "Together these used 72 vCPU-minutes."]}}